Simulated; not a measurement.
{"formula": "CaY3Mn4O12", "space_group": "Pm", "property": "orbital make-up of the electronic states", "method": {"name": "r²SCAN+U (U = 1.7 eV on Mn), with Löwdin's projections of the states", "program": "our DFT code", "known_error": "In our tests on eleven compounds of Cr to Ni, VASP's U, which acts on other orbitals than our DFT code's, gave the d states 1 to 9 points more of the valence edge, in one made the lowest empty state another band's, and moved the d states' centre up by up to 0.4 eV and the anion's p down by up to 0.6 in the five where those were compared, while another choice of orbitals often changes a share by 10 to 60% of itself."}, "notes": ["Our DFT code projects the states on free atoms' orbitals, made orthogonal by Löwdin's method, and our own script averages over energy, so counts and shares are approximate.", "A shell's centre is the mean energy of the middle 80% of its filled states, over all its element's atoms, and its marks are the means around their 10% and 90% points. Its count includes its share of the bonds, so a formally empty shell has one too.", "What a shell has below the lowest energy that is counted, as in the 2s bands of N, O and F, is left out, so its count can be short.", "Energies are from the Fermi level, and states are counted down to −12 eV. A shell may have gaps between its marks, so its centre is a mean and needn't be a level. Weight in a distant band can pull a mark far out, and the centre too.", "The U lowers the filled states of the shell that it acts on and raises the empty ones, so these figures depend on its size.", "Densities of states are of both spins, and are converged to about 5%, except beside narrow peaks and in dips. Those at the Fermi level are averaged over about 0.1 eV, so beside a steep edge they take in its tail.", "The rest of the states lies in shells that aren't named, such as most elements' outer s, or in no orbital, as between the atoms. Most metals' empty p shells aren't projected on, so their neighbours' counts and shares take in part of that weight.", "The empty d shell of Ca is projected on for the shares, and not for the counts.", "The d shells of Ca and Y are wide enough to take in part of the neighbours' states, so their weight in the filled states and at the Fermi level can be too high.", "The remaining notes are on the crystal's structure and ground state.", "r²SCAN+U can choose the wrong magnetic order, or give one to a crystal that really has none."], "caution": "The crystal's structure or ground state is in some doubt; see the notes after the results.", "structure": {"cell": {"a": 5.276, "b": 7.477, "c": 5.611, "beta": 90.96}, "sites": [["Ca", "1a", 0.0016, 0, 0.0038], ["Y", "1a", 0.4719, 0, 0.5115], ["Y", "1b", 0.504, 0.5, 0.3708], ["Y", "1b", 0.9689, 0.5, 0.869], ["Mn", "2c", 0.4842, 0.2482, 0.9425], ["Mn", "2c", 0.9897, 0.2487, 0.4385], ["O", "1a", 0.577, 0, 0.9079], ["O", "1a", 0.8847, 0, 0.4125], ["O", "1b", 0.0901, 0.5, 0.4721], ["O", "1b", 0.3835, 0.5, 0.9726], ["O", "2c", 0.1892, 0.204, 0.7393], ["O", "2c", 0.289, 0.2043, 0.2601], ["O", "2c", 0.6969, 0.3028, 0.6297], ["O", "2c", 0.7862, 0.3066, 0.1388]], "relaxed_in": "r²SCAN+U (U = 1.7 eV on Mn)", "starting_structure": "a guess, made by putting other elements into another crystal's structure, and relaxing or resizing it with learned potentials"}, "values": {"filled_shells": {"Y 4d": {"electrons_per_atom": 1.2, "centre_eV": -4.48, "lower_mark_eV": -6.4, "upper_mark_eV": -2.6}, "Mn 3d": {"electrons_per_atom": 4.9, "centre_eV": -4.58, "lower_mark_eV": -6.6, "upper_mark_eV": -1.7}, "O 2p": {"electrons_per_atom": 5.0, "centre_eV": -3.99, "lower_mark_eV": -6.2, "upper_mark_eV": -2.2}}, "states_at_the_fermi_level_per_eV_per_atom": 0.072, "mean_states_per_eV_per_atom_in_ranges_from_the_fermi_level": {"−1.5 to 0 eV": 0.1, "−0.3 to 0 eV": 0.08, "0 to 0.3 eV": 0.091, "0 to 1.5 eV": 0.1}, "shares_at_the_fermi_level_percent": {"Mn 3d": 50, "O 2p": 41, "Y 4d": 2, "the rest": 7}, "states_at_the_fermi_level_per_eV_per_atom_of_its_element": {"Ca 3d": 0.005, "Y 4d": 0.008, "Mn 3d": 0.18, "O 2p": 0.049}}, "ground_state": {"method": "r²SCAN+U", "program": "our DFT code", "energy_above_hull_meV_per_atom": 2, "magnetic_order": "ferromagnetic", "kind_of_order_is_decided_in_this_method": false}, "notes_on_the_results": {"notes": ["Within 1.5 eV of the Fermi level the density of states, per eV and atom and averaged over about 0.1 eV, is highest (0.18) at −0.65 eV. It stays above half of that from −1.13 to −0.23 eV. Unaveraged, it is under 0.002, as in a gap or a very light band, from about −1.82 to −1.32 eV.", "The remaining notes are on the crystal's structure and ground state.", "The electrons with a U may settle in several states, and this is the lowest that a search found in this cell.", "The ground state's Fermi level lies about 1.4 eV above a gap of about 0.5 eV, with 3 electrons between them for every 20 atoms.", "The crystal comes out as a metal with its U, which suits insulators: a U favours moments, and an order of charges or orbitals that would open a gap can be missed."]}, "run_times": {"this_property": ["Our DFT code, r²SCAN+U single point with density of states, 2 runs (20 atoms, 245 k-points, 1,404-point k-mesh for the density of states, spin-polarised): 4.5 to 5.0 min each on 16 vCPUs (AMD EPYC).", "Of these, the runs added for the analysis of the shells (methods run: r²SCAN+U) used 72 vCPU-minutes.", "Of these, the runs added for the analysis of the Fermi level (methods run: r²SCAN+U) used 79 vCPU-minutes.", "A calculation may also rest on runs that weren't added for it."]}}